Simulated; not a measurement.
{"formula": "BiPaV2O8", "space_group": "I-4m2", "property": "Bader charges", "method": {"name": "r²SCAN, with Bader's analysis of the density", "program": "our DFT code", "known_error": "In our tests on over 100 crystals, our DFT code's and VASP's mean charges of an element differed by 0.01 e in the median, and by about 0.3 e at most, in perchlorates, where our DFT code's match a calculation with all the electrons."}, "notes": ["Sites are numbered by element in the order of the structure's list, and are given only where an element's atoms differ by 0.05 e or more.", "A Bader charge is not an oxidation state: in a salt it's usually smaller, and in an alloy it also counts how the atoms share the space.", "Our own script averages the atoms' charges, and gives any maximum of the density on a bond between two like atoms of a non-metal or metalloid to those atoms.", "Electrons between the atoms, as in an electride, count as an atom's unless the density has a maximum there.", "The values leave out spin–orbit coupling.", "The remaining notes are on the crystal's structure and ground state.", "Few compounds of Pa have been made, so a missing competing phase is likelier than usual.", "Without a U, r²SCAN can turn an insulating oxide or halide with moments into a metal.", "r²SCAN can give a metal moments that are too large, or that the real one lacks, and can choose the wrong order."], "caution": "The crystal's structure or ground state is in some doubt; see the notes after the results.", "structure": {"cell": {"a": 7.145, "c": 6.559}, "sites": [["Bi", "2a", 0, 0, 0], ["Pa", "2c", 0, 0.5, 0.25], ["V", "2b", 0, 0, 0.5], ["V", "2d", 0, 0.5, 0.75], ["O", "8i", 0.1982, 0, 0.6829], ["O", "8i", 0.3209, 0, 0.0775]], "relaxed_in": "r²SCAN", "starting_structure": "a calculated one from the Alexandria database"}, "values": {"mean_charges_e": {"Bi": 2.14, "Pa": 2.98, "V": 2.09, "O": -1.16}, "charges_of_unlike_sites_e": {"V1": 1.95, "V2": 2.24, "O1": -1.22, "O2": -1.11}, "mean_basin_volumes_Å3": {"Bi": 15.8, "Pa": 15.4, "V": 8.6, "O": 14.9}}, "ground_state": {"method": "r²SCAN", "program": "our DFT code", "energy_above_hull_meV_per_atom": 82, "magnetic_order": "ferromagnetic", "kind_of_order_is_decided_in_this_method": false}, "notes_on_the_results": {"notes": ["The remaining notes are on the crystal's structure and ground state.", "The magnetic order is undecided, since the lowest states are too close to rank with confidence.", "The gap depends on the order: in r²SCAN and on the same k-points, another state, with opposed spins and no net moment, has a gap of 0.30 eV."]}, "run_times": {"this_property": ["Our DFT code, r²SCAN single point with Bader charges (12 atoms, 8×8×8 k-mesh, spin-polarised): 38 s on 16 vCPUs (Intel Xeon)."]}}